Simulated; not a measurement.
{"formula": "TiNbAlC", "space_group": "P6_3mc", "property": "orbital make-up of the electronic states", "method": {"name": "r²SCAN, with Löwdin's projections of the states", "program": "our DFT code", "known_error": "In our tests on 61 crystals, our DFT code and VASP agreed within 0.05 eV on a centre and 1 point on a share nine times in ten, but another choice of orbitals often changes a share by 10 to 60% of itself, and typically moves a centre by 0.1 eV, or by 0.3 for an early metal's d and 0.7 for a metal's p."}, "notes": ["Our DFT code projects the states on free atoms' orbitals, made orthogonal by Löwdin's method, and our own script averages over energy, so counts and shares are approximate.", "A shell's centre is the mean energy of the middle 80% of its filled states, over all its element's atoms, and its marks are the means around their 10% and 90% points. Its count includes its share of the bonds, so a formally empty shell has one too.", "Energies are from the Fermi level, and states are counted down to −17 eV. A shell may have gaps between its marks, so its centre is a mean and needn't be a level. Weight in a distant band can pull a mark far out, and the centre too.", "Densities of states are of both spins, and are converged to about 5%, except beside narrow peaks and in dips. Those at the Fermi level are averaged over about 0.1 eV, so beside a steep edge they take in its tail.", "The rest of the states lies in shells that aren't named, such as most elements' outer s, or in no orbital, as between the atoms. Most metals' empty p shells aren't projected on, so their neighbours' counts and shares take in part of that weight."], "values": {"filled_shells": {"Ti 3d": {"electrons_per_atom": 2.8, "centre_eV": -2.45, "lower_mark_eV": -6.3, "upper_mark_eV": -0.5}, "Nb 4d": {"electrons_per_atom": 4.1, "centre_eV": -2.91, "lower_mark_eV": null, "upper_mark_eV": -0.7}, "Al 3p": {"electrons_per_atom": 2.2, "centre_eV": -2.76, "lower_mark_eV": -6.5, "upper_mark_eV": -1.0}, "C 2p": {"electrons_per_atom": 3.2, "centre_eV": -4.0, "lower_mark_eV": -5.4, "upper_mark_eV": -2.5}}, "states_at_the_fermi_level_per_eV_per_atom": 0.32, "mean_states_per_eV_per_atom_in_ranges_from_the_fermi_level": {"−1.5 to 0 eV": 0.49, "−0.3 to 0 eV": 0.29, "0 to 0.3 eV": 0.36, "0 to 1.5 eV": 0.47}, "shares_at_the_fermi_level_percent": {"Ti 3d": 46, "Nb 4d": 36, "Al 3p": 10, "C 2p": 3, "the rest": 4}, "states_at_the_fermi_level_per_eV_per_atom_of_its_element": {"Ti 3d": 0.59, "Nb 4d": 0.46, "Al 3p": 0.13, "C 2p": 0.037}}, "structure": {"cell": {"a": 3.069, "c": 13.891}, "sites": [["Ti", "2b", "1/3", "2/3", 0], ["Nb", "2b", "1/3", "2/3", 0.3259], ["Al", "2b", "1/3", "2/3", 0.6628], ["C", "2a", 0, 0, 0.4185]], "relaxed_in": "r²SCAN", "starting_structure": "a calculated one from the Open Quantum Materials Database"}, "ground_state": {"method": "r²SCAN", "program": "our DFT code", "energy_above_hull_meV_per_atom": 0, "magnetic_order": "none"}, "notes_on_the_results": {"notes": ["Part of Nb 4d lies far down, among the s bands, which pull its lower mark down to −7.3 eV, so that isn't given as a value.", "Within 1.5 eV of the Fermi level the density of states, per eV and atom and averaged over about 0.1 eV, is highest (1.04) at −1.20 eV. It stays above half of that from −2.28 to −1.02 eV, which reaches beyond those 1.5 eV. Within 1.5 eV of the Fermi level it is lowest (0.28) at −0.20 eV."]}, "run_times": {"this_property": ["Our DFT code, r²SCAN single point with density of states (8 atoms, 507 k-points, 3,125-point k-mesh for the density of states): 39 s on 4 vCPUs (AMD EPYC)."]}}